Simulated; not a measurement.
{"formula": "Ti6RhAs2", "space_group": "P-62m", "property": "electric field gradients and quadrupole couplings", "method": {"name": "r²SCAN", "program": "dft", "known_error": "In our tests on 74 crystals, 83 quadrupole couplings of various elements lay typically 10% from the measured ones, and within 25% four times in five, though small ones can be far off."}, "notes": ["The gradients are for atoms at rest. Vzz is the tensor's principal value of largest size. A coupling is the size of eQVzz/h, for the isotope's tabulated quadrupole moment Q (Stone, IAEA, INDC(NDS)-0833, 2021). A site's number counts its element's sites in the structure's order."], "caution": "Some of these results are doubtful; see the notes after them.", "structure": {"cell": {"a": 7.055, "c": 3.351}, "sites": [["Ti", "3f", 0.4132, 0, 0], ["Ti", "3g", 0.7397, 0, 0.5], ["Rh", "1a", 0, 0, 0], ["As", "2d", "1/3", "2/3", 0.5]], "relaxed_in": "r²SCAN", "starting_structure": "a calculated one from the Alexandria database"}, "values": {"sites": {"Ti1": {"Vzz_1e21_V_per_m2": -3.31, "asymmetry": 0.68, "isotope": "49Ti", "quadrupole_coupling_size_MHz": 19.8, "highest_NQR_line_MHz": 4.03}, "Ti2": {"Vzz_1e21_V_per_m2": -2.11, "asymmetry": 0.83, "isotope": "49Ti", "quadrupole_coupling_size_MHz": 12.6, "highest_NQR_line_MHz": 2.5}, "Rh": {"Vzz_1e21_V_per_m2": 19.6, "asymmetry": 0.0}, "As": {"Vzz_1e21_V_per_m2": 1.5, "asymmetry": 0.0, "Vzz_axis": "along c", "isotope": "75As", "quadrupole_coupling_size_MHz": 11.2, "highest_NQR_line_MHz": 5.62}}}, "ground_state": {"method": "r²SCAN", "program": "dft", "energy_above_hull_meV_per_atom": 62, "magnetic_order": "none"}, "notes_on_the_results": {"notes": ["By Löwdin's projections, As's p orbital along the axis of Vzz holds 1.30 electrons, and the two across it 1.34 each on average. These counts move charge from anions to cations, so they compare only between sites with like neighbours, and to about 0.03 electron. In our tests an imbalance of under 0.2 electron followed the gradient poorly.", "At Ti1, Ti2 and Rh, a coarser mesh of k-points may change the gradient by up to a quarter, or by 0.04 × 10²¹ V/m² where it is small.", "Where the asymmetry is near 1, Vzz's sign and axis say little."]}, "run_times": {"this_property": ["r²SCAN single point with electric field gradients (9 atoms, 3,456 k-points): 22 s on 16 vCPUs (Intel Xeon).", "r²SCAN single point with electric field gradients (9 atoms, 1,539 k-points): 63 s on 4 vCPUs (Intel Xeon).", "r²SCAN single point (9 atoms, 735 k-points): 28 s on 4 vCPUs (AMD EPYC).", "Together these used 12 vCPU-minutes."]}}